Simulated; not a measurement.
{"formula": "Cs2CuPuI6", "space_group": "C2/m", "property": "refractive index and optical absorption", "method": {"name": "r²SCAN+rVV10 by independent particles, moved to HSE06's gap, without excitons, local fields, phonons or spin–orbit coupling", "program": "dft", "known_error": "We have no test on magnets, and in our tests on 54 other crystals with direct gaps over 1.2 eV, it missed the refractive index measured below the gap by 3% on average."}, "notes": ["Spin–orbit coupling, which is left out, splits a partly filled f shell, and may change the gap and this spectrum markedly.", "The onsets share the error of HSE06's gap. We have no test on such magnets, and in our tests on four magnetic dioxides of actinides HSE06 missed the measured gap by 0.3 eV on average.", "The remaining notes are on the crystal's structure and ground state.", "r²SCAN binds monovalent Cu in halides too weakly against divalent Cu and the metal, by 0.3 to 0.5 eV for each Cu atom in our tests against measurement. So it makes the real CuCl, CuBr and CuI unstable, and halides with less Cu too stable.", "A partly filled 5f shell has several states in r²SCAN, and a calculation can end in one that is up to 0.1 eV per atom above the lowest, with another gap and another ranking of the magnetic orders. An order of the 5f electrons can distort a crystal far more here than it really does: in our tests it strained a cubic one by 3.5%.", "r²SCAN puts the filled 5f levels of plutonium too high and the empty ones too low, so the real gap may be much wider than r²SCAN's, as it was by 1.5 to 2 eV in our tests of three dioxides.", "With spin–orbit coupling a gap in r²SCAN+rVV10 is usually too narrow, so it needn't be nearer the real one than the gap without.", "r²SCAN+rVV10 can choose the wrong magnetic order, or give one to a crystal that really has none."], "caution": "Some of these results are doubtful; see the notes after them.", "structure": {"cell": {"a": 13.94, "b": 8.462, "c": 7.134, "beta": 92.78}, "sites": [["Cs", "4i", 0.3522, 0, 0.2329], ["Cu", "2a", 0, 0, 0], ["Pu", "2c", 0, 0, 0.5], ["I", "4i", 0.1533, 0, 0.8266], ["I", "8j", 0.1045, 0.2592, 0.2877]], "relaxed_in": "r²SCAN+rVV10", "starting_structure": "a calculated one from the Alexandria database"}, "values": {"refractive_index_at_long_wavelengths": 1.95, "electronic_permittivity": 3.81, "refractive_index_at_589_nm": 2.02, "refractive_index_at_589_nm_by_polarisation": {"nearly perpendicular to the bc plane": 1.99, "along b": 2.0, "at 6° from c": 2.08}, "birefringence_at_long_wavelengths": 0.056, "birefringence_at_589_nm": 0.096, "abbe_number": null, "onset_of_direct_absorption_at_1_per_μm_eV": 2.64, "onset_above_band_gap_eV": 0.07, "onset_of_direct_absorption_at_10_per_μm_eV": 4.46, "direct_absorption_at_589_nm_per_μm": 0, "efficiency_of_an_ideal_solar_cell_0.5_μm_thick_by_direct_absorption_percent": 8.4}, "ground_state": {"method": "r²SCAN+rVV10", "program": "dft", "energy_above_hull_meV_per_atom": 29, "magnetic_order": "antiferromagnetic", "kind_of_order_is_decided_in_this_method": false}, "notes_on_the_results": {"notes": ["Every transition is moved up by 1.64 eV, which makes the least direct gap 2.59 eV, as in HSE06. The band gap in HSE06 is 2.57 eV, and without phonons nothing is absorbed between the two.", "The transition across r²SCAN+rVV10's least direct gap is forbidden or nearly so: its Kane energy 2|p|²/m is under 0.01 eV. No transition at that point up to 3.0 eV higher has a mean Kane energy of 1 eV.", "Some polarisation reaches 1 per μm at 2.63 eV, and at 2.78 eV all of them do, a spread of 0.16 eV. The first polarisation lies perpendicular to the ab plane and the last along a, 89° apart.", "Up to 10 eV, the mean ε₂, smoothed by 0.1 eV, has peaks of 0.64 at 2.8 eV, 1.9 at 5.3 eV and 6.1 at 9.1 eV.", "The mean index rises by 0.1093 from 656 to 486 nm, for an Abbe number of 9.4, which doesn't count, since the crystal absorbs at or near those wavelengths.", "Sunlight (AM1.5G) offers 5.4 mA/cm² above the band gap of 2.57 eV, of which a film 500 nm thick on a mirror, with no reflection at its front, absorbs 4.0. With only the radiative loss of a perfect absorber with that gap, a film's efficiency would be 8.4%. That is as uncertain as the absorption near the edge.", "The shift exceeds the gap that it corrects, so the strength of the absorption near the edge is uncertain. Where that absorption is strong, the index is uncertain too, even at long wavelengths. In a magnet one shift for all transitions is crude, and those within an ion's own shell, which colour many such crystals, are missing. With Pu, spin–orbit coupling could lower the edge by anything from almost nothing to about 1.2 eV, and no value from this spectrum is corrected for that. If p, d or f levels of Pu and I form a band edge, spin–orbit coupling mixes them, which can brighten a weak or forbidden transition, though not one that parity forbids, and can shrink the spread between polarisations. r²SCAN+rVV10 misplaces the f levels of Pu, so the transitions from or to them are unreliable.", "The remaining notes are on the crystal's structure and ground state.", "The crystal's relaxation began in space group P-3m1 with 10 atoms in the primitive cell, and didn't keep that symmetry.", "The ground state's moments on plutonium are the spins alone, without the orbital moments that spin–orbit coupling brings. The real moments on plutonium, and their order, may be quite different, or they may vanish.", "The magnetic order is undecided, since the lowest states are too close to rank with confidence.", "The gap depends on the order: in r²SCAN+rVV10 and on the same k-points, another state, with a net moment of 5.0 μB per formula unit, has a gap that is 0.05 eV narrower.", "The ground state's band edges weren't searched for again with spin–orbit coupling, so its gap with that may be too wide."]}, "run_times": {"this_property": ["HSE06 single point with band energies, 2 runs (20 atoms, 12 k-points, bands at 7 k-points, spin-polarised): 19 to 33 min each on 32 vCPUs (Intel Xeon).", "PBEsol+U single point, 2 runs (20 atoms, 4 k-points, spin-polarised): 43 to 81 s each on 4 vCPUs (Intel Xeon).", "PBEsol+U search for the lowest filling of the orbitals (20 atoms, 4 k-points, spin-polarised, light settings): 2.8 min on 4 vCPUs (Intel Xeon).", "r²SCAN+rVV10 single point with independent-particle optics, 2 runs (20 atoms, 72 k-points, spin-polarised): 1.7 min (1 k-point for the optics, 60 empty bands) and 90 min (163 empty bands, k·p interpolation between the k-points) on 16 vCPUs.", "Together these used 52 vCPU-hours."]}}